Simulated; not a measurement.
{"formula": "ZrC", "space_group": "Fm-3m", "property": "lattice thermal conductivity", "of": {"temperature_K": 600}, "method": {"name": "the phonons' Boltzmann equation with three-phonon, four-phonon and isotope scattering but none by electrons, and wave-like tunnelling between branches, on forces from r²SCAN", "program": "The DFT code, phono3py 4.13 and FourPhonon 1.3, with our own scripts for the force constants", "known_error": "In our test on six metals, against the lattice's part in published calculations that have the electrons' scattering, three came within 15% and three were about 2 to 4 times too high, and four carbides and nitrides that we checked for their high values were 4 to 9 times too high."}, "notes": ["The conductivity is a mean over directions, for the perfect lattice as it is at 0 K, whether or not that survives to this temperature.", "The force constants were fitted to the forces in 72 randomly displaced supercells, without the long-range forces of Born charges, which need a gap.", "In r²SCAN the crystal has no gap, or one of under 0.1 eV. Heat that electrons carry, which is most of a good metal's, is left out, and so is their scattering of phonons. In our test, InAs, InSb and black phosphorus, whose calculated gaps are under 0.1 eV, came within 13% of their measured conductivities. Cu, TiC and θ-TaN came within 15% of the lattice's part in published calculations that have that scattering, but W was 4 times as high. Al was about 2 to 3.5 times as high as published even without it.", "The strongest bonds set the cubic forces' share, which says little of a loosely held atom.", "The carriers' medians are weighted by the heat that each mode carries, and that of the free path needn't be the product of the other two. These medians follow whichever modes still carry the heat, so more scattering can raise them.", "Branches are counted from the lowest at each wavevector.", "The phonons' mesh has 9,261 wavevectors, and a listed mode's share of the heat is that of all its equivalent wavevectors together. The modes nearest Γ also stand for the longer waves that the mesh misses, so their shares, and those of the lowest frequencies, depend on the mesh.", "The grains' walls are taken to scatter every phonon.", "The heat capacity and the diffusivity too are the vibrations' alone.", "The supercells' electrons are smeared by 0.2 eV, which weakens any anomaly that comes from the Fermi surface.", "Wavevectors q are in the reciprocal axes of the conventional cell."], "structure": {"cell": {"a": 4.711}, "sites": [["Zr", "4a", 0, 0, 0], ["C", "4b", 0.5, 0.5, 0.5]], "relaxed_in": "r²SCAN", "starting_structure": "a measured one from the Crystallography Open Database"}, "values": {"conductivity_W_per_m_K": 29, "isotopically_pure_conductivity_W_per_m_K": 33, "conductivity_in_100_nm_grains_W_per_m_K": 21, "lattice_thermal_diffusivity_mm2_per_s": 9.9, "isochoric_heat_capacity_MJ_per_m3_K": 2.93, "heat_carriers": {"median_free_path_nm": 29, "median_speed_km_per_s": 3.8, "median_lifetime_ps": 6.9, "percent_of_heat_capacity_that_carries_half_the_heat": 5.2}, "frequency_below_which_heat_is_carried_cm-1": {"50%": 177, "90%": 473}, "percent_of_heat_by_frequency_cm-1": {"0 to 100": 21, "100 to 200": 43, "200 to 300": 25, "300 to 400": 0, "400 to 500": 3, "500 to 600": 7, "over 600": 1}, "percent_of_heat_by_branch": {"1": 19, "2": 37, "3": 32, "4": 2, "5": 4, "6": 5}, "modes_that_carry_the_most_heat": [{"branch": 3, "at": "q = (1/21, 1/21, 1/21)", "equivalent_wavevectors": 8, "frequency_cm-1": 47, "speed_km_per_s": 8.0, "lifetime_ps": 71, "percent_of_heat": 3.9}, {"branch": 2, "at": "q = (2/21, 0, 0)", "equivalent_wavevectors": 6, "frequency_cm-1": 33, "speed_km_per_s": 4.9, "lifetime_ps": 86, "percent_of_heat": 1.2}, {"branch": 1, "at": "q = (2/21, 0, 0)", "equivalent_wavevectors": 6, "frequency_cm-1": 33, "speed_km_per_s": 4.9, "lifetime_ps": 86, "percent_of_heat": 1.2}, {"branch": 3, "at": "q = (2/21, 2/21, 0)", "equivalent_wavevectors": 12, "frequency_cm-1": 76, "speed_km_per_s": 7.7, "lifetime_ps": 21, "percent_of_heat": 1.2}, {"branch": 1, "at": "q = (1/21, 1/21, 1/21)", "equivalent_wavevectors": 8, "frequency_cm-1": 30, "speed_km_per_s": 5.0, "lifetime_ps": 46, "percent_of_heat": 1.0}, {"branch": 2, "at": "q = (1/21, 1/21, 1/21)", "equivalent_wavevectors": 8, "frequency_cm-1": 30, "speed_km_per_s": 5.0, "lifetime_ps": 46, "percent_of_heat": 1.0}, {"branch": 3, "at": "q = (4/21, 4/21, 2/21)", "equivalent_wavevectors": 24, "frequency_cm-1": 154, "speed_km_per_s": 6.9, "lifetime_ps": 12, "percent_of_heat": 1.0}, {"branch": 3, "at": "q = (2/7, 4/21, 2/21)", "equivalent_wavevectors": 48, "frequency_cm-1": 186, "speed_km_per_s": 6.3, "lifetime_ps": 6.9, "percent_of_heat": 0.9}], "heat_capacity_weighted_anharmonic_linewidth_percent_of_frequency": 1.2, "cubic_forces_at_classical_thermal_displacements_percent_of_harmonic": 13, "four_phonon_percent_of_heat_carrying_phonons_scattering": 10, "tunnelling_percent_of_conductivity": 0}, "ground_state": {"method": "r²SCAN", "program": "dft", "energy_above_hull_meV_per_atom": 0, "magnetic_order": "none"}, "notes_on_the_results": {"notes": ["The conductivity would be 13% higher without four-phonon scattering, and 7% lower in the relaxation-time approximation.", "Our own correction for the longest sound waves, which phono3py's mesh samples poorly, gives 4% of the conductivity.", "A separate calculation of its harmonic spectrum, by frozen waves, found no imaginary mode at its own wavevectors."]}, "run_times": {"this_property": ["Drawing of randomly displaced supercells: 1 s on 4 vCPUs (Intel Xeon).", "r²SCAN single point, 72 runs: from 8 s (18 atoms, 75 k-points) to 50 s (30 atoms, 120 k-points) on 16 vCPUs, summing to 20 min.", "r²SCAN single point, 4 runs (18 atoms, 72 k-points): 23 to 30 s each on 4 vCPUs (Intel Xeon), summing to 1.8 min.", "phono3py and FourPhonon, phonon Boltzmann transport with three-phonon scattering and randomly sampled four-phonon processes, after a fit of force constants to given forces (2 atoms, 9,261 three-phonon q-points): 2.2 min on 16 vCPUs (AMD EPYC).", "Together these used 6.0 vCPU-hours."]}}